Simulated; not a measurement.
{"about": "The threshold displacement energy is the least kinetic energy that one atom of a crystal has to be given for a defect to be left behind. It decides which ions and electrons damage the crystal in plasma etching, ion implantation and electron microscopy, and it depends strongly on the direction of the kick.", "case": "Si, bonded to 4 Si, in Si (diamond structure), kicked in one direction (about 3° off [−1 −1 −1], 69° from pointing at a bonded neighbour)", "series": ["Displacing Si, bonded to 4 Si, in Si (diamond structure), as the kick's direction (indexed in cubic axes) changes", "Displacing an atom A, bonded to 4 A, in crystals A of the diamond structure, with the kick's direction fixed (about 3° off [−1 −1 −1], 69° from pointing at a bonded neighbour), as the crystal changes"], "method": "Born–Oppenheimer molecular dynamics in r²SCAN, in VASP (plane waves to 300 eV, the PAW files Si, one mean-value k-point, no spin, and Gaussian smearing of 0.1 eV), in a cell of 144 atoms at the lattice constants of r²SCAN. One atom of the relaxed crystal is given the kick, and our own velocity Verlet integrator moves the atoms on VASP's forces. Friction on the half of the atoms that lie farthest from the kick stands in for the rest of the crystal. A trajectory ends once every atom is back on a site of its own element, though not necessarily its first one, or once the damage has stopped changing. In this crystal the damage was watched for twice as long as in others, and wasn't relaxed, so it's read from the last, warm frame. Its thresholds may therefore be too low. In a test with a classical potential, 2 of the 18 vacancies that this rule found healed when they were relaxed, and one became a bond defect. In this crystal's own trajectories, some damage healed only after 0.6 to 1.2 ps, but all 16 of the thresholds' pairs that were followed to about 3 ps lasted. The kick is raised in strides of 20%, or more while no atom gets far, and the first stride that leaves damage is halved. Where an atom first went over 1.8 bonds and came back, at under two thirds of the threshold, the kicks 9.5% on either side are tried too.", "limits": "The nuclei are classical and start at rest, with no thermal or zero-point motion, which would blur the threshold. The electrons stay in their lowest state without spin, so excited states and doping play no part. The cell as a whole is neutral, though a vacancy and an interstitial in it can take opposite charges. Damage counts as lasting if it's still there at the end, however small the barrier to its healing, so much of it may not survive at room temperature. A stronger kick doesn't always leave more damage, and a narrow window of damage can be missed between the kicks that were tried, or below them.", "tests_of_the_method": "The cell's size, the friction and the rules for ending a trajectory were tested without DFT, on 180 thresholds in eight classical models of Si, diamond, SiC, GaN, CdTe, quartz and MgO, against longer runs in cells of about 4,000 atoms with no friction, and with the damage relaxed in both. Of the thresholds for any damage, 60% were the same and 86% within 20%, but 8% differed by over a factor of 1.5, and those for a vacancy and an interstitial did about as well. In the same models a search in steps of 9.5% found a lower window of damage in a tenth of the cases, a median 30% lower. The PAW files' errors at short range are from two free atoms' energy in r²SCAN, in VASP at 400 eV, less that with all electrons, in PySCF. Of 24 relaxed vacancy–interstitial pairs that were drawn at random (in Al2O3, AlN, GaAs, Ge, MgO, Si3N4, SiC, SiGe, SiO2), and run for 0.5 ps at about 250 K, 24 lasted. ", "lab_check": "In tetrahedral semiconductors this method passed its check against measurements. It sets r²SCAN's least threshold for a vacancy and an interstitial, over 10 to 16 directions, against one study's least threshold for each atom, as measured by irradiation with electrons: Si in Si, 10.4 against 12.9 eV (−19%, Loferski and Rappaport, Phys. Rev. 111, 432 (1958)); Ge in Ge, 9.52 against 14.5 eV (−34%, Loferski and Rappaport, Phys. Rev. 111, 432 (1958)); C in diamond, 31.1 against 35 eV (−11%, Phys. Rev. B 14, 3690 (1976)); C in SiC (3C), 18 against 21 eV (−14%, Limoge, C. R. Physique 9, 370 (2008)); As in GaAs, 10.4 against 10 eV (+4%, Barry et al., IEEE Trans. Nucl. Sci. 37, 1726 (1990)); P in InP, 10.4 against 8 eV (+30%, Massarani and Bourgoin, Phys. Rev. B 34, 2470 (1986)); Ga in GaN, 23.7 against 19 eV (+25%, IEEE Trans. Nucl. Sci. (2002)). The median error is 19%, against a pass mark of 25%. Of the 13 pairs whose measured values differ by a factor of 1.5 or more, 11 are in the right order, against a mark of 80%, and the error in their log ratios is 32% of those ratios' size, against a mark of 50%. Our rule for an empty site was changed after InP's first results had been seen. That is 7 of the 14 atoms that were planned, and the rest were left out for their cost and their little use in chips. Indium in InP wasn't among them, as its two measurements disagree (3 to 4 eV, and 6.7), but our 10.4 eV is at least 55% over both, and with 6.7 the pairs' order would just miss its mark. Our damage may be among any element and has to last only a picosecond or less, whereas a measurement is put down to one element, and sees only defects that last far longer.", "crystal_in_r²SCAN": {"name": "Si (diamond structure)", "axes_in_which_directions_are_indexed_Å": {"a": [5.44, 0.0, 0.0], "b": [0.0, 5.44, 0.0], "c": [0.0, 0.0, 5.44]}, "volume_per_atom_Å³": 20.12, "masses_Da": {"Si": 28.08}, "shortest_distance_between_the_supercell's_images_Å": 15.9, "the_struck_atom's_bonds_Å": {"Si": [2.36, 2.36, 2.36, 2.36]}, "the_struck_atom's_Bader_charge": 0.0, "mean_Bader_charges": {"Si": 0.0}}, "direction": {"name": "about 3° off [−1 −1 −1], 69° from pointing at a bonded neighbour", "unit_vector": [-0.619, -0.555, -0.556], "atoms_near_its_line": [{"element": "Si", "ahead_Å": 0.67, "aside_Å": 2.26}, {"element": "Si", "ahead_Å": 0.84, "aside_Å": 2.2}, {"element": "Si", "ahead_Å": 0.84, "aside_Å": 2.2}, {"element": "Si", "ahead_Å": 3.19, "aside_Å": 2.14}, {"element": "Si", "ahead_Å": 3.2, "aside_Å": 2.14}, {"element": "Si", "ahead_Å": 3.86, "aside_Å": 2.33}, {"element": "Si", "ahead_Å": 3.86, "aside_Å": 2.33}, {"element": "Si", "ahead_Å": 4.04, "aside_Å": 2.01}]}, "threshold_displacement_energy_in_r²SCAN": {"for_any_lasting_damage": {"eV": 10.4, "between_eV": [9.95, 10.9]}, "for_a_vacancy_and_an_interstitial": {"eV": 10.4, "between_eV": [9.95, 10.9]}, "about": "Each is the middle of the two kicks that it lies between. The second needs an empty site: one that is left over when as many sites as possible are each given an atom of their own, within 0.8 of their shortest bond, or 0.65 for an atom of another element that has a nearer site. Since this crystal's frames are warm, the atom that started on a site also fills it from within a whole bond, if it's on no other site. The second is usually sought up to three times the first, or 153 eV. The first also counts switched bonds and swapped atoms. Either counts damage among any of the crystal's elements, and not only the struck one."}, "kicks_tried_in_r²SCAN": [{"kick_eV": 6.91, "outcome": "no damage: the crystal healed", "farthest_move_of_the_struck_atom_Å": 2.35, "most_kinetic_energy_of_another_atom_eV": 2.2, "fs": 183, "steps": 58, "drift_in_energy_as_percent_of_the_kick": 0.2}, {"kick_eV": 8.29, "outcome": "no damage: the crystal healed", "farthest_move_of_the_struck_atom_Å": 2.75, "most_kinetic_energy_of_another_atom_eV": 2.3, "fs": 201, "steps": 66, "drift_in_energy_as_percent_of_the_kick": 0.0}, {"kick_eV": 9.95, "outcome": "no damage: the crystal healed", "farthest_move_of_the_struck_atom_Å": 3.47, "most_kinetic_energy_of_another_atom_eV": 4.6, "fs": 378, "steps": 125, "drift_in_energy_as_percent_of_the_kick": 0.1}, {"kick_eV": 10.9, "outcome": "damage (empty sites: 1 Si; atoms between sites or sharing one: 1 Si)", "farthest_move_of_the_struck_atom_Å": 5.08, "most_kinetic_energy_of_another_atom_eV": 0.2, "fs": 507, "steps": 121, "drift_in_energy_as_percent_of_the_kick": 0.2}, {"kick_eV": 11.9, "outcome": "damage (empty sites: 1 Si; atoms between sites or sharing one: 1 Si)", "farthest_move_of_the_struck_atom_Å": 5.13, "most_kinetic_energy_of_another_atom_eV": 0.5, "fs": 469, "steps": 119, "drift_in_energy_as_percent_of_the_kick": 0.1}], "course_of_the_weakest_damaging_kick_in_r²SCAN": {"kick_eV": 10.9, "columns": ["fs", "the struck atom's distance from its site, Å", "its kinetic energy, eV", "the cell's potential energy, eV"], "rows": [[3.92, 0.34, 10.34, 0.57], [5.26, 0.45, 10.0, 0.91], [8.0, 0.67, 9.27, 1.61], [10.84, 0.89, 8.58, 2.27], [16.87, 1.34, 7.38, 3.37], [25.13, 1.89, 5.75, 4.96], [37.09, 2.55, 3.26, 7.29], [57.81, 3.31, 1.2, 8.89], [85.08, 3.96, 0.7, 9.65]], "highest_potential_energy": {"eV": 9.67, "as_percent_of_the_kick": 89, "fs": 90.0, "the_struck_atom's_distance_from_its_site_Å": 4.07}, "most_kinetic_energy_of_another_atom": {"element": "Si", "eV": 0.22, "fs": 298.6}, "closest_approaches_Å": {"Si–Si": 2.21}, "error_of_the_PAW_files_for_two_free_atoms_that_close_as_percent_of_the_kick": "No two atoms came within the range that was tested."}, "what_it_leaves_in_r²SCAN": {"kick_eV": 10.9, "the_struck_atom_ends": "between sites, 4.9 Å from its start", "empty_sites": [{"element": "Si", "from_the_struck_atom's_site_Å": 0.0}], "atoms_out_of_place": 1, "those_atoms": [{"atom": "the struck Si (number 0)", "moved_Å": 4.91, "nearest_site": "Si", "from_that_site_Å": 2.16, "from_the_nearest_empty_site_or_its_periodic_image_Å": 4.91, "neighbours_Å": [["Si", 2.37], ["Si", 2.44], ["Si", 2.49], ["Si", 2.5], ["Si", 2.59], ["Si", 2.67], ["Si", 2.68]]}], "atoms_that_took_a_like_atom's_site": 0}, "energies_by_method": {"about": "Single points in VASP, without spin, on the r²SCAN structures from the kick of 10.9 eV, each less the perfect cell's energy in the same method. They show how far the methods agree on the energies behind the threshold, and aren't thresholds themselves.", "potential_energy_of_its_highest_frame": {"r²SCAN": {"eV": 9.67}, "PBEsol": {"eV": 8.11, "percent_over_r²SCAN": -16.1}, "RPBE": {"eV": 8.64, "percent_over_r²SCAN": -10.7}, "HSE06": {"eV": 10.12, "percent_over_r²SCAN": 4.6}, "with_other_settings": {"r²SCAN on four k-points": {"eV": 9.64, "percent_over_r²SCAN": -0.4}}, "the_methods_agree_on_its_sign": true}}, "projectiles_from_r²SCAN's_threshold_for_any_damage": {"about": "The least energy with which each could hand a free atom of this element 10.4 eV, in one head-on collision. These aren't a real ion's thresholds: it loses energy on its way in and pushes on several atoms at once, but in a compound can hand on more by way of another element's atom.", "ions_eV": {"H": 77.7, "He": 23.8, "B": 13.0, "F": 10.8, "Ar": 10.7, "As": 13.1, "Xe": 17.9}, "electron_keV": 119.0}, "structures": {"about": "Lengths are in Å, positions are Cartesian, and atoms are counted from 0.", "primitive_cell": {"symbols": ["Si", "Si"], "cell": [[0.0, 2.72, 2.72], [2.72, 0.0, 2.72], [2.72, 2.72, 0.0]], "positions": [[4.0801, 4.0801, 4.0801], [0.0, 0.0, 0.0]]}, "struck_atom_of_the_primitive_cell": 0, "supercell_in_primitive_vectors": [[-5, 2, 2], [-2, 5, -1], [-1, -2, -2]], "struck_atom_of_the_supercell": {"number": 0, "starts_at": [12.24, -17.68, -4.08]}, "supercell_after_the_kick_of_10.9_eV": {"symbols": ["Si", "Si", "Si", "Si", "Si", "Si", "Si", "Si", "Si", "Si", "Si", "Si", "Si", "Si", "Si", "Si", "Si", "Si", "Si", "Si", "Si", "Si", "Si", "Si", "Si", "Si", "Si", "Si", "Si", "Si", "Si", "Si", "Si", "Si", "Si", "Si", "Si", "Si", "Si", "Si", "Si", "Si", "Si", "Si", "Si", "Si", "Si", "Si", "Si", "Si", "Si", "Si", "Si", "Si", "Si", "Si", "Si", "Si", "Si", "Si", "Si", "Si", "Si", "Si", "Si", "Si", "Si", "Si", "Si", "Si", "Si", "Si", "Si", "Si", "Si", "Si", "Si", "Si", "Si", "Si", "Si", "Si", "Si", "Si", "Si", "Si", "Si", "Si", "Si", "Si", "Si", "Si", "Si", "Si", "Si", "Si", "Si", "Si", "Si", "Si", "Si", "Si", "Si", "Si", "Si", "Si", "Si", "Si", "Si", "Si", "Si", "Si", "Si", "Si", "Si", "Si", "Si", "Si", "Si", "Si", "Si", "Si", "Si", "Si", "Si", "Si", "Si", "Si", "Si", "Si", "Si", "Si", "Si", "Si", "Si", "Si", "Si", "Si", "Si", "Si", "Si", "Si", "Si", "Si"], "cell": [[10.8802, -8.1601, -8.1601], [10.8802, -8.1601, 8.1601], [-10.8802, -8.1601, -8.1601]], "positions": [[9.35, -20.49, -6.88], [8.02, -21.88, -8.27], [17.5, -15.13, -1.53], [13.21, -18.9, -5.35], [6.74, -12.21, -9.56], [2.77, -16.33, -13.6], [9.52, -12.26, -6.82], [5.53, -16.35, -10.78], [9.74, -15.06, -4.11], [5.46, -18.99, -8.16], [12.23, -12.21, -4.09], [8.29, -16.37, -8.02], [12.24, -14.92, -1.33], [8.21, -18.96, -5.36], [14.99, -12.23, -1.35], [11.39, -16.47, -5.25], [17.79, -9.51, -1.24], [13.61, -13.59, -5.46], [17.65, -12.22, 1.4], [13.17, -16.4, -2.87], [20.62, -9.45, 1.54], [16.22, -13.64, -2.78], [3.84, -9.49, -9.68], [0.01, -13.62, -13.57], [6.76, -9.54, -6.86], [2.7, -13.66, -10.84], [9.52, -6.84, -6.8], [5.28, -10.89, -10.91], [6.84, -12.29, -4.06], [2.72, -16.33, -8.18], [9.42, -9.5, -4.11], [5.5, -13.63, -8.13], [12.26, -6.89, -4.04], [8.15, -10.9, -8.19], [9.46, -12.2, -1.34], [5.46, -16.35, -5.45], [12.2, -9.51, -1.39], [8.26, -13.68, -5.39], [15.0, -6.81, -1.33], [10.83, -10.84, -5.45], [12.24, -12.23, 1.37], [8.3, -16.33, -2.72], [14.95, -9.52, 1.35], [10.87, -13.55, -2.68], [17.76, -6.85, 1.4], [13.62, -10.87, -2.73], [17.7, -9.48, 4.12], [13.62, -13.58, 0.02], [1.35, -9.54, -6.78], [-2.6, -13.48, -10.93], [4.1, -6.79, -6.79], [0.43, -10.73, -10.99], [4.16, -9.5, -4.08], [-0.01, -13.63, -8.18], [6.9, -6.69, -4.06], [2.71, -10.91, -8.18], [9.73, -3.92, -3.99], [5.31, -8.23, -8.23], [6.76, -9.49, -1.32], [2.72, -13.6, -5.42], [9.48, -6.76, -1.39], [5.48, -10.92, -5.44], [12.23, -4.13, -1.36], [8.06, -8.14, -5.46], [6.77, -12.23, 1.38], [2.72, -16.31, -2.72], [9.52, -9.51, 1.37], [5.45, -13.62, -2.71], [12.24, -6.81, 1.35], [8.1, -10.85, -2.7], [14.98, -4.1, 1.36], [10.8, -8.17, -2.75], [12.24, -9.51, 4.09], [8.12, -13.58, 0.03], [14.98, -6.81, 4.08], [10.87, -10.87, 0.01], [17.72, -6.8, 6.79], [13.61, -10.87, 2.73], [-1.41, -6.79, -6.77], [-5.41, -10.89, -10.92], [1.33, -6.84, -4.08], [-2.64, -10.85, -8.23], [4.07, -4.1, -4.08], [-0.01, -8.12, -8.13], [1.38, -9.48, -1.43], [-2.73, -13.63, -5.46], [4.12, -6.77, -1.37], [-0.05, -10.88, -5.4], [6.88, -4.05, -1.42], [2.74, -8.18, -5.44], [9.7, -1.41, -1.43], [5.46, -5.46, -5.38], [3.9, -9.57, 1.38], [0.06, -13.64, -2.72], [6.74, -6.84, 1.39], [2.77, -10.87, -2.72], [9.52, -4.11, 1.35], [5.53, -8.07, -2.75], [6.7, -9.57, 4.03], [2.79, -13.58, 0.02], [9.53, -6.79, 4.08], [5.39, -10.86, 0.04], [12.24, -4.06, 4.11], [8.15, -8.14, 0.01], [12.32, -6.77, 6.83], [8.15, -10.89, 2.71], [15.0, -4.08, 6.8], [10.89, -8.16, 2.72], [-1.36, -4.07, -4.07], [-5.43, -8.15, -8.18], [-1.39, -6.83, -1.3], [-5.39, -10.87, -5.47], [1.36, -4.1, -1.36], [-2.78, -8.13, -5.41], [4.11, -1.36, -1.38], [-0.01, -5.44, -5.43], [1.38, -6.8, 1.35], [-2.79, -10.89, -2.7], [4.11, -4.06, 1.34], [-0.07, -8.19, -2.72], [6.84, -1.34, 1.32], [2.71, -5.47, -2.73], [3.88, -6.91, 4.11], [0.01, -10.85, -0.02], [6.78, -4.13, 4.06], [2.71, -8.11, -0.05], [9.43, -1.38, 4.1], [5.5, -5.4, -0.03], [9.52, -4.09, 6.76], [5.29, -8.19, 2.71], [12.28, -4.11, 9.5], [8.14, -8.23, 5.37], [-1.35, -1.37, -1.36], [-5.5, -5.4, -5.4], [1.36, -1.33, 1.37], [-2.72, -5.43, -2.7], [4.13, 1.37, 1.36], [0.01, -2.73, -2.71], [4.16, -1.36, 4.1], [0.0, -5.47, 0.0], [6.76, 1.4, 4.12], [2.72, -2.7, -0.01], [3.87, 4.12, 4.03], [0.06, 0.01, -0.05]]}}, "run_times": ["r²SCAN relaxation of the crystal's own cell in VASP (2 atoms): 25 s on 16 vCPUs (AMD EPYC).", "r²SCAN relaxation in VASP (144 atoms): 186 s on 32 vCPUs (AMD EPYC).", "a leg of a r²SCAN trajectory in VASP, 7 runs (144 atoms): 135 to 3,637 s each on 32 vCPUs (AMD EPYC, Intel Xeon).", "single points in VASP (r²SCAN, PBEsol, RPBE), 2 runs (144 atoms): 103 to 143 s each on 32 vCPUs (AMD EPYC, Intel Xeon).", "single point in VASP (r²SCAN), 2 runs (144 atoms): 184 to 341 s each on 32 vCPUs (Intel Xeon).", "single points in VASP (r²SCAN, HSE06), 2 runs (144 atoms): 1,161 to 1,165 s each on 32 vCPUs (AMD EPYC, Intel Xeon).", "r²SCAN single point in VASP, with Bader's charges by critic2 (144 atoms): 74 s on 32 vCPUs (AMD EPYC)."]}